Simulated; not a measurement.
{"formula": "FeAuO", "space_group": "Cm", "property": "electric field gradients and quadrupole couplings", "method": {"name": "r²SCAN", "program": "dft", "known_error": "These runs use the DFT code's usual PAW data, as the ground state did."}, "notes": ["The gradients are for atoms at rest. Vzz is the tensor's principal value of largest size. A coupling is the size of eQVzz/h, for the isotope's tabulated quadrupole moment Q (Stone, IAEA, INDC(NDS)-0833, 2021). A site's number counts its element's sites in the structure's order.", "Spin–orbit coupling is left out, which can move the gradients at and beside Au. In our tests it moved some heavy elements' by next to nothing, and Bi's in Bi₂Se₃ by over half.", "The gradients are those of the magnetic state, whose order, uneven filling of the orbitals or slight distortion can give a site a gradient or an asymmetry that the structure's symmetry forbids. Where it makes a site's atoms differ, the largest is given. An NQR line leaves out the hyperfine field of that order, which would split it.", "The remaining notes are on the crystal's structure and ground state.", "Without a U, r²SCAN can turn an insulating oxide or halide with moments into a metal.", "r²SCAN can give a metal moments that are too large, or that the real one lacks, and can choose the wrong order.", "r²SCAN puts the magnetic metals Cr, Fe and Co too low in energy beside many of their compounds, so this crystal's energy above the hull may be too high."], "caution": "Some of these results are doubtful; see the notes after them.", "values": {"sites": {"Fe1": {"Vzz_1e21_V_per_m2": -3.59, "asymmetry": 0.88}, "Fe2": {"Vzz_1e21_V_per_m2": -2.74, "asymmetry": 0.25}, "Fe3": {"Vzz_1e21_V_per_m2": -3.99, "asymmetry": 0.71}, "Fe4": {"Vzz_1e21_V_per_m2": -1.45, "asymmetry": 0.63}, "Au1": {"Vzz_1e21_V_per_m2": 13.5, "asymmetry": 0.05, "Vzz_axis": "along a (towards a neighbouring O)", "isotope": "197Au", "quadrupole_coupling_size_MHz": 179, "highest_NQR_line_MHz": 89.5}, "Au2": {"Vzz_1e21_V_per_m2": 2.0, "asymmetry": 0.42, "Vzz_axis": "at 55° to its shortest bond (to Fe)", "isotope": "197Au", "quadrupole_coupling_size_MHz": 26.5, "highest_NQR_line_MHz": 13.6}, "Au3": {"Vzz_1e21_V_per_m2": 13.9, "asymmetry": 0.01, "Vzz_axis": "towards a neighbouring O", "isotope": "197Au", "quadrupole_coupling_size_MHz": 184, "highest_NQR_line_MHz": 91.9}, "Au4": {"Vzz_1e21_V_per_m2": -2.9, "asymmetry": 0.22, "Vzz_axis": "along a", "isotope": "197Au", "quadrupole_coupling_size_MHz": 38.3, "highest_NQR_line_MHz": 19.3}, "O1": {"Vzz_1e21_V_per_m2": -1.29, "asymmetry": 0.63, "isotope": "17O", "quadrupole_coupling_size_MHz": 0.799, "highest_NQR_line_MHz": 0.225}, "O2": {"Vzz_1e21_V_per_m2": 2.46, "asymmetry": 0.03, "isotope": "17O", "quadrupole_coupling_size_MHz": 1.52, "highest_NQR_line_MHz": 0.456}, "O3": {"Vzz_1e21_V_per_m2": -1.57, "asymmetry": 0.59, "isotope": "17O", "quadrupole_coupling_size_MHz": 0.974, "highest_NQR_line_MHz": 0.276}, "O4": {"Vzz_1e21_V_per_m2": 3.34, "asymmetry": 0.13, "isotope": "17O", "quadrupole_coupling_size_MHz": 2.07, "highest_NQR_line_MHz": 0.619}}}, "structure": {"cell": {"a": 22.045, "b": 2.975, "c": 5.176, "beta": 93.99}, "sites": [["Fe", "2a", 0.0042, 0, 0.4961], ["Fe", "2a", 0.3666, 0, 0.5966], ["Fe", "2a", 0.5, 0, 0], ["Fe", "2a", 0.8668, 0, 0.129], ["Au", "2a", 0.165, 0, 0.2212], ["Au", "2a", 0.2732, 0, 0.9195], ["Au", "2a", 0.6653, 0, 0.7239], ["Au", "2a", 0.7712, 0, 0.4218], ["O", "2a", 0.0351, 0, 0.1788], ["O", "2a", 0.4141, 0, 0.952], ["O", "2a", 0.5333, 0, 0.6869], ["O", "2a", 0.9188, 0, 0.4673]], "relaxed_in": "r²SCAN", "starting_structure": "a calculated one from the Alexandria database"}, "ground_state": {"method": "r²SCAN", "program": "dft", "energy_above_hull_meV_per_atom": 202, "magnetic_order": "ferrimagnetic"}, "notes_on_the_results": {"notes": ["At Au2, a coarser mesh of k-points changes the gradient by 25%.", "At Au4, a coarser mesh of k-points changes the gradient by 17%.", "By Löwdin's projections in the DFT code, Au1's d orbitals hold 9.80 electrons, and dxy + dx²−y² − (dxz + dyz)/2 − dz² is −0.02, with z along the axis of Vzz; Au3's d orbitals hold 9.80 electrons, and dxy + dx²−y² − (dxz + dyz)/2 − dz² is −0.02, with z along the axis of Vzz; Au4's d orbitals hold 9.73 electrons, and dxy + dx²−y² − (dxz + dyz)/2 − dz² is +0.03, with z along the axis of Vzz. These counts move charge from anions to cations, so they compare only between sites with like neighbours, and to about 0.03 electron. A positive imbalance makes Vzz more positive, but uneven p orbitals, which aren't counted, often outweigh it.", "The gradient at Au1, Au2, Au3 and Au4 is less sure than the known error says. Those of linear gold(I) were 11 to 38% too small, and those of square-planar gold(III) up to 1.9 mm/s off, most of all where the measured one is near zero.", "At Fe1, Fe2, Fe3, Fe4, O1, O2, O3 and O4, a coarser mesh of k-points may change the gradient by up to a quarter, or by 0.04 × 10²¹ V/m² where it is small.", "Where the asymmetry is near 1, Vzz's sign and axis say little.", "The remaining notes are on the crystal's structure and ground state.", "The crystal's relaxation began in space group Cm with 6 atoms in the primitive cell, and didn't keep that symmetry."]}, "run_times": {"this_property": ["r²SCAN single point with electric field gradients (24 atoms, 600 k-points, spin-polarised): 7.5 min on 60 vCPUs (Intel Xeon).", "r²SCAN single point with electric field gradients on a coarser k-mesh as a check (24 atoms, 280 k-points, spin-polarised): 7.0 min on 16 vCPUs (Intel Xeon).", "r²SCAN single point (24 atoms, 256 k-points, spin-polarised): 9.7 min on 16 vCPUs (AMD EPYC).", "Together these used 12 vCPU-hours."]}}